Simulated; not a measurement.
{"material": "amorphous Ti₀.₈Ga₀.₂O₁.₉ on GaN", "family": "amorphous insulators on GaN and silicon carbide", "design": {"channel": "GaN", "host": "Ti", "guest": "Ga", "share": 0.2, "nitrogen": 0}, "what": "one periodic stack of amorphous Ti₀.₈Ga₀.₂O₁.₉ and GaN(0001), with two interfaces", "formula": "Ga128Ti32H18N120O85", "method": "Quenched from the melt with the learned potential PET-MAD, and partly relaxed in r²SCAN with the channel's inner planes held. The barriers use this stack's line-up, HSE06 edges for the channel, and dielectric-dependent PBE0 edges for the vibrating glass. The channel is two mirrored halves, whose backs are capped with hydrogen and face each other across a gap.", "check_against_measurements": {"summary": "Barriers for holes were compared with 18 photoemission values from three groups, mostly of simple oxides on GaN. A change of insulator within one group's values was 0.63 eV off, against 1.03 eV for predicting no change, but among the metal oxides alone it was hardly better than predicting no change. Barriers for electrons failed the same check (1.6 eV off, no better than no change), and oxynitrides, the interface's own dipole and the other properties are unchecked.", "properties": {"barrier for holes": {"bar": "missed, with an error in a change of 0.63 eV, where 0.5 was allowed and predicting no change gives 1.03", "least_change_taken_as_resolved": "0.65 eV"}}, "failed": {"barrier for electrons": "an error in a change of 1.63 eV, against a bar of 0.50 and 1.60 for predicting no change"}}, "known_limit": "Against 12 measured cases on GaN and SiC, ten of this method's conduction edges were within about 0.8 eV, as often high as low. MgO's was about 3 eV too low, and that of an oxide of Al and Ti 1.5 eV too high. So a change in the barrier for electrons between insulators was no better than predicting none.", "caveats": ["By our own rule, a cell is partly crystallised if its cations' strongest Bragg peak is over half a perfect crystal's. Glassy ones have 0.15 to 0.4 of it, and some lie between.", "The hybrid's gaps of these glasses can miss those of real films by about 2 eV either way. Silica's is 9.9 eV against a measured 8.9 (Afanas'ev and Stesmans, 2000), and MgO's barriers on GaN are 2.3 eV for holes and 0.1 for electrons, against a measured 1.2 and 2.8 (Supardan and colleagues, 2019)."], "against_photoemission": "This very pair wasn't compared. In the check's TiO₂ on GaN, the insulator's conduction edge over the channel's valence edge is 0.53 eV above one group's measured value, and the barrier for holes is 0.34 eV above one group's measured value. This design may miss by another amount.", "quench_ps": 13.8, "partly_crystallised": false, "strongest_bragg_peak_of_the_cations": 0.258, "barriers_ev": {"electrons": 0.611, "holes": 1.069}, "r2scan_gap_at_one_k_point_ev": 2.422, "largest_force_left_ev_angstrom": 0.08, "structure_from_learned_potential": {"lattice_angstrom": [[9.567, 5.524, 0.0], [-9.567, 5.524, 0.0], [0.0, 0.0, 45.831]], "sites_fractional": [["Ga", 0.0006, 0.5007, 0.6122], ["Ga", 0.1641, 0.8319, 0.6107], ["Ga", 0.0013, 0.9999, 0.6115], ["Ga", 0.1618, 0.3326, 0.6117], ["Ga", 0.3339, 0.6708, 0.6116], ["Ga", 0.331, 0.1689, 0.6115], ["Ga", 0.5026, 0.5014, 0.6101], ["Ga", 0.6636, 0.8314, 0.6127], ["Ga", 0.501, 0.9994, 0.6124], ["Ga", 0.6625, 0.3304, 0.6123], ["Ga", 0.8334, 0.6697, 0.6117], ["Ga", 0.8315, 0.1697, 0.6136], ["N", 0.1656, 0.6657, 0.5971], ["N", 0.3339, 0.0014, 0.5993], ["N", 0.1651, 0.1682, 0.5972], ["N", 0.3318, 0.5003, 0.5992], ["N", 0.5007, 0.8351, 0.5973], ["N", 0.4987, 0.332, 0.597], ["N", 0.6674, 0.6693, 0.5969], ["N", 0.8323, 0.0017, 0.6001], ["N", 0.6657, 0.1663, 0.5979], ["N", 0.8311, 0.4989, 0.5995], ["N", 0.9996, 0.8345, 0.5968], ["N", 0.9961, 0.3329, 0.5977], ["Ga", 0.1664, 0.6662, 0.5552], ["Ga", 0.3338, 0.0003, 0.556], ["Ga", 0.1665, 0.1669, 0.5552], ["Ga", 0.3329, 0.5, 0.5559], ["Ga", 0.5004, 0.8337, 0.5554], ["Ga", 0.5001, 0.3329, 0.5551], ["Ga", 0.6672, 0.6676, 0.5552], ["Ga", 0.833, 0.0004, 0.5565], ["Ga", 0.6668, 0.1666, 0.5557], ["Ga", 0.833, 0.4998, 0.5562], ["Ga", 0.9998, 0.8334, 0.5551], ["Ga", 0.9991, 0.333, 0.5556], ["N", 0.0, 0.5, 0.5416], ["N", 0.1667, 0.8333, 0.5416], ["N", 0.0, 0.0, 0.5416], ["N", 0.1667, 0.3333, 0.5416], ["N", 0.3333, 0.6667, 0.5416], ["N", 0.3333, 0.1667, 0.5416], ["N", 0.5, 0.5, 0.5416], ["N", 0.6667, 0.8333, 0.5416], ["N", 0.5, 0.0, 0.5416], ["N", 0.6667, 0.3333, 0.5416], ["N", 0.8333, 0.6667, 0.5416], ["N", 0.8333, 0.1667, 0.5416], ["Ga", 0.0, 0.5, 0.4989], ["Ga", 0.1667, 0.8333, 0.4989], ["Ga", 0.0, 0.0, 0.4989], ["Ga", 0.1667, 0.3333, 0.4989], ["Ga", 0.3333, 0.6667, 0.4989], ["Ga", 0.3333, 0.1667, 0.4989], ["Ga", 0.5, 0.5, 0.4989], ["Ga", 0.6667, 0.8333, 0.4989], ["Ga", 0.5, 0.0, 0.4989], ["Ga", 0.6667, 0.3333, 0.4989], ["Ga", 0.8333, 0.6667, 0.4989], ["Ga", 0.8333, 0.1667, 0.4989], ["N", 0.1667, 0.6667, 0.4849], ["N", 0.3333, 1.0, 0.4849], ["N", 0.1667, 0.1667, 0.4849], ["N", 0.3333, 0.5, 0.4849], ["N", 0.5, 0.8333, 0.4849], ["N", 0.5, 0.3333, 0.4849], ["N", 0.6667, 0.6667, 0.4849], ["N", 0.8333, 1.0, 0.4849], ["N", 0.6667, 0.1667, 0.4849], ["N", 0.8333, 0.5, 0.4849], ["N", 0.0, 0.8333, 0.4849], ["N", 1.0, 0.3333, 0.4849], ["Ga", 0.1667, 0.6667, 0.4422], ["Ga", 0.3333, 1.0, 0.4422], ["Ga", 0.1667, 0.1667, 0.4422], ["Ga", 0.3333, 0.5, 0.4422], ["Ga", 0.5, 0.8333, 0.4422], ["Ga", 0.5, 0.3333, 0.4422], ["Ga", 0.6667, 0.6667, 0.4422], ["Ga", 0.8333, 1.0, 0.4422], ["Ga", 0.6667, 0.1667, 0.4422], ["Ga", 0.8333, 0.5, 0.4422], ["Ga", 0.0, 0.8333, 0.4422], ["Ga", 1.0, 0.3333, 0.4422], ["N", 0.0, 0.5, 0.4282], ["N", 0.1667, 0.8333, 0.4282], ["N", 0.0, 0.0, 0.4282], ["N", 0.1667, 0.3333, 0.4282], ["N", 0.3333, 0.6667, 0.4282], ["N", 0.3333, 0.1667, 0.4282], ["N", 0.5, 0.5, 0.4282], ["N", 0.6667, 0.8333, 0.4282], ["N", 0.5, 0.0, 0.4282], ["N", 0.6667, 0.3333, 0.4282], ["N", 0.8333, 0.6667, 0.4282], ["N", 0.8333, 0.1667, 0.4282], ["Ga", 0.0, 0.5, 0.3855], ["Ga", 0.1667, 0.8333, 0.3855], ["Ga", 0.0, 0.0, 0.3855], ["Ga", 0.1667, 0.3333, 0.3855], ["Ga", 0.3333, 0.6667, 0.3855], ["Ga", 0.3333, 0.1667, 0.3855], ["Ga", 0.5, 0.5, 0.3855], ["Ga", 0.6667, 0.8333, 0.3855], ["Ga", 0.5, 0.0, 0.3855], ["Ga", 0.6667, 0.3333, 0.3855], ["Ga", 0.8333, 0.6667, 0.3855], ["Ga", 0.8333, 0.1667, 0.3855], ["N", 0.1667, 0.6667, 0.3716], ["N", 0.3333, 1.0, 0.3716], ["N", 0.1667, 0.1667, 0.3716], ["N", 0.3333, 0.5, 0.3716], ["N", 0.5, 0.8333, 0.3716], ["N", 0.5, 0.3333, 0.3716], ["N", 0.6667, 0.6667, 0.3716], ["N", 0.8333, 1.0, 0.3716], ["N", 0.6667, 0.1667, 0.3716], ["N", 0.8333, 0.5, 0.3716], ["N", 0.0, 0.8333, 0.3716], ["N", 1.0, 0.3333, 0.3716], ["H", 0.3333, 1.0, 0.3493], ["H", 0.1667, 0.1667, 0.3493], ["H", 0.3333, 0.5, 0.3493], ["H", 0.5, 0.8333, 0.3493], ["H", 0.6667, 0.6667, 0.3493], ["H", 0.6667, 0.1667, 0.3493], ["H", 0.8333, 0.5, 0.3493], ["H", 0.0, 0.8333, 0.3493], ["H", 1.0, 0.3333, 0.3493], ["Ga", 0.0015, 0.4979, 0.0014], ["Ga", 0.1626, 0.8278, 0.9998], ["Ga", 0.0048, 0.0023, 0.9975], ["Ga", 0.1625, 0.3311, 0.0022], ["Ga", 0.3332, 0.668, 0.0019], ["Ga", 0.3322, 0.1648, 0.0004], ["Ga", 0.4975, 0.4969, 0.0016], ["Ga", 0.6654, 0.8322, 0.9996], ["Ga", 0.4968, 0.9971, 0.0018], ["Ga", 0.6636, 0.3317, 0.0003], ["Ga", 0.8348, 0.6624, 0.9985], ["Ga", 0.8337, 0.1676, 0.9991], ["N", 0.1659, 0.6654, 0.0151], ["N", 0.3273, 0.9964, 0.0142], ["N", 0.1668, 0.1665, 0.0143], ["N", 0.3325, 0.4996, 0.0148], ["N", 0.5011, 0.8323, 0.0151], ["N", 0.4974, 0.3311, 0.015], ["N", 0.6682, 0.6645, 0.0124], ["N", 0.8355, 0.0001, 0.0119], ["N", 0.6656, 0.1652, 0.0132], ["N", 0.8323, 0.4965, 0.0139], ["N", 0.9976, 0.8324, 0.0127], ["N", 0.9966, 0.3309, 0.0154], ["Ga", 0.1666, 0.6668, 0.0572], ["Ga", 0.332, 0.9994, 0.0567], ["Ga", 0.1666, 0.1661, 0.0567], ["Ga", 0.3333, 0.5, 0.0571], ["Ga", 0.5005, 0.8331, 0.0572], ["Ga", 0.4995, 0.3327, 0.0571], ["Ga", 0.6675, 0.6666, 0.0561], ["Ga", 0.8344, 0.0004, 0.0556], ["Ga", 0.6671, 0.1669, 0.0564], ["Ga", 0.8331, 0.4997, 0.0565], ["Ga", 0.9998, 0.8336, 0.0559], ["Ga", 0.9993, 0.333, 0.0573], ["N", 0.0, 0.5, 0.0706], ["N", 0.1667, 0.8333, 0.0706], ["N", 0.0, 0.0, 0.0706], ["N", 0.1667, 0.3333, 0.0706], ["N", 0.3333, 0.6667, 0.0706], ["N", 0.3333, 0.1667, 0.0706], ["N", 0.5, 0.5, 0.0706], ["N", 0.6667, 0.8333, 0.0706], ["N", 0.5, 0.0, 0.0706], ["N", 0.6667, 0.3333, 0.0706], ["N", 0.8333, 0.6667, 0.0706], ["N", 0.8333, 0.1667, 0.0706], ["Ga", 0.0, 0.5, 0.1133], ["Ga", 0.1667, 0.8333, 0.1133], ["Ga", 0.0, 0.0, 0.1133], ["Ga", 0.1667, 0.3333, 0.1133], ["Ga", 0.3333, 0.6667, 0.1133], ["Ga", 0.3333, 0.1667, 0.1133], ["Ga", 0.5, 0.5, 0.1133], ["Ga", 0.6667, 0.8333, 0.1133], ["Ga", 0.5, 0.0, 0.1133], ["Ga", 0.6667, 0.3333, 0.1133], ["Ga", 0.8333, 0.6667, 0.1133], ["Ga", 0.8333, 0.1667, 0.1133], ["N", 0.1667, 0.6667, 0.1273], ["N", 0.3333, 1.0, 0.1273], ["N", 0.1667, 0.1667, 0.1273], ["N", 0.3333, 0.5, 0.1273], ["N", 0.5, 0.8333, 0.1273], ["N", 0.5, 0.3333, 0.1273], ["N", 0.6667, 0.6667, 0.1273], ["N", 0.8333, 1.0, 0.1273], ["N", 0.6667, 0.1667, 0.1273], ["N", 0.8333, 0.5, 0.1273], ["N", 0.0, 0.8333, 0.1273], ["N", 1.0, 0.3333, 0.1273], ["Ga", 0.1667, 0.6667, 0.17], ["Ga", 0.3333, 1.0, 0.17], ["Ga", 0.1667, 0.1667, 0.17], ["Ga", 0.3333, 0.5, 0.17], ["Ga", 0.5, 0.8333, 0.17], ["Ga", 0.5, 0.3333, 0.17], ["Ga", 0.6667, 0.6667, 0.17], ["Ga", 0.8333, 1.0, 0.17], ["Ga", 0.6667, 0.1667, 0.17], ["Ga", 0.8333, 0.5, 0.17], ["Ga", 0.0, 0.8333, 0.17], ["Ga", 1.0, 0.3333, 0.17], ["N", 0.0, 0.5, 0.184], ["N", 0.1667, 0.8333, 0.184], ["N", 0.0, 0.0, 0.184], ["N", 0.1667, 0.3333, 0.184], ["N", 0.3333, 0.6667, 0.184], ["N", 0.3333, 0.1667, 0.184], ["N", 0.5, 0.5, 0.184], ["N", 0.6667, 0.8333, 0.184], ["N", 0.5, 0.0, 0.184], ["N", 0.6667, 0.3333, 0.184], ["N", 0.8333, 0.6667, 0.184], ["N", 0.8333, 0.1667, 0.184], ["Ga", 0.0, 0.5, 0.2267], ["Ga", 0.1667, 0.8333, 0.2267], ["Ga", 0.0, 0.0, 0.2267], ["Ga", 0.1667, 0.3333, 0.2267], ["Ga", 0.3333, 0.6667, 0.2267], ["Ga", 0.3333, 0.1667, 0.2267], ["Ga", 0.5, 0.5, 0.2267], ["Ga", 0.6667, 0.8333, 0.2267], ["Ga", 0.5, 0.0, 0.2267], ["Ga", 0.6667, 0.3333, 0.2267], ["Ga", 0.8333, 0.6667, 0.2267], ["Ga", 0.8333, 0.1667, 0.2267], ["N", 0.1667, 0.6667, 0.2406], ["N", 0.3333, 1.0, 0.2406], ["N", 0.1667, 0.1667, 0.2406], ["N", 0.3333, 0.5, 0.2406], ["N", 0.5, 0.8333, 0.2406], ["N", 0.5, 0.3333, 0.2406], ["N", 0.6667, 0.6667, 0.2406], ["N", 0.8333, 1.0, 0.2406], ["N", 0.6667, 0.1667, 0.2406], ["N", 0.8333, 0.5, 0.2406], ["N", 0.0, 0.8333, 0.2406], ["N", 1.0, 0.3333, 0.2406], ["H", 0.3333, 1.0, 0.2629], ["H", 0.1667, 0.1667, 0.2629], ["H", 0.3333, 0.5, 0.2629], ["H", 0.5, 0.8333, 0.2629], ["H", 0.6667, 0.6667, 0.2629], ["H", 0.6667, 0.1667, 0.2629], ["H", 0.8333, 0.5, 0.2629], ["H", 0.0, 0.8333, 0.2629], ["H", 1.0, 0.3333, 0.2629], ["Ti", 0.3114, 0.5011, 0.9447], ["Ga", 0.1778, 0.32, 0.8876], ["O", 0.8191, 0.1998, 0.6539], ["O", 0.5422, 0.5, 0.6488], ["O", 0.9911, 0.2299, 0.9034], ["O", 0.6636, 0.3756, 0.7521], ["O", 0.5825, 0.1337, 0.8912], ["O", 0.6051, 0.1322, 0.7481], ["O", 0.1507, 0.7844, 0.9594], ["O", 0.6967, 0.9651, 0.9007], ["Ti", 0.8116, 0.3337, 0.7437], ["Ti", 0.9926, 0.6356, 0.9376], ["O", 0.0359, 0.7607, 0.7874], ["O", 0.9828, 0.7175, 0.9014], ["O", 0.0279, 0.5026, 0.6522], ["O", 0.8204, 0.3007, 0.7032], ["O", 0.9834, 0.5945, 0.8287], ["O", 0.3308, 0.6594, 0.9612], ["O", 0.621, 0.2897, 0.6521], ["Ti", 0.9927, 0.3387, 0.6804], ["O", 0.3306, 0.5292, 0.7402], ["Ga", 0.2451, 0.6207, 0.7281], ["O", 0.8716, 0.4071, 0.9156], ["O", 0.7972, 0.6713, 0.8563], ["O", 0.301, 0.9247, 0.7989], ["O", 0.0351, 0.0065, 0.6511], ["Ti", 0.152, 0.6765, 0.6743], ["O", 0.0462, 0.7172, 0.6981], ["O", 0.7435, 0.2339, 0.8036], ["Ti", 0.1836, 0.0835, 0.9303], ["Ti", 0.6103, 0.7958, 0.9231], ["O", 0.6319, 0.801, 0.6522], ["O", 0.1377, 0.8052, 0.65], ["O", 0.5982, 0.4885, 0.6992], ["O", 0.8832, 0.9552, 0.8624], ["O", 0.8674, 0.6461, 0.9589], ["Ga", 0.8632, 0.0842, 0.8831], ["O", 0.1853, 0.47, 0.9151], ["O", 0.1066, 0.024, 0.7019], ["O", 0.5394, 0.9747, 0.8306], ["Ti", 0.9129, 0.7219, 0.825], ["O", 0.4393, 0.3646, 0.7487], ["O", 0.8374, 0.6993, 0.6508], ["O", 0.2, 0.7085, 0.9071], ["O", 0.5155, 0.671, 0.6971], ["Ti", 0.0303, 0.0471, 0.8343], ["O", 0.2895, 0.9831, 0.9196], ["O", 0.2394, 0.4819, 0.8633], ["Ti", 0.6148, 0.4798, 0.7773], ["O", 0.7544, 0.1047, 0.8551], ["O", 0.1104, 0.4978, 0.7011], ["O", 0.337, 0.7071, 0.6508], ["Ti", 0.9856, 0.8285, 0.6794], ["O", 0.5101, 0.198, 0.7002], ["O", 0.7587, 0.3744, 0.8572], ["O", 0.1163, 0.2995, 0.6511], ["O", 0.4644, 0.4735, 0.9603], ["Ti", 0.348, 0.847, 0.8295], ["Ti", 0.7261, 0.0725, 0.8142], ["Ga", 0.6735, 0.6695, 0.6744], ["O", 0.4472, 0.6158, 0.9131], ["O", 0.3132, 0.1011, 0.7562], ["Ga", 0.6999, 0.0329, 0.742], ["O", 0.2737, 0.2707, 0.915], ["O", 0.9989, 0.9318, 0.7581], ["O", 0.1797, 0.0962, 0.8031], ["Ti", 0.4908, 0.8087, 0.6785], ["O", 0.9422, 0.4882, 0.7601], ["O", 0.1204, 0.2154, 0.7561], ["Ti", 0.1534, 0.1714, 0.673], ["O", 0.4583, 0.8469, 0.9108], ["O", 0.0164, 0.5011, 0.9606], ["O", 0.4629, 0.3708, 0.8014], ["O", 0.9261, 0.115, 0.8107], ["O", 0.055, 0.0273, 0.9585], ["O", 0.4179, 0.76, 0.8601], ["Ti", 0.0833, 0.623, 0.7859], ["Ti", 0.9818, 0.3411, 0.937], ["O", 0.3239, 0.763, 0.7004], ["Ti", 0.6518, 0.1477, 0.6767], ["Ga", 0.1976, 0.4846, 0.8254], ["Ti", 0.5637, 0.978, 0.8754], ["O", 0.3291, 0.3359, 0.6937], ["O", 0.3242, 0.2038, 0.6511], ["Ti", 0.3217, 0.6536, 0.8913], ["O", 0.874, 0.2152, 0.7554], ["O", 0.8466, 0.8343, 0.8058], ["Ti", 0.1779, 0.9566, 0.7802], ["O", 0.8326, 0.7865, 0.6982], ["O", 0.5319, 0.9995, 0.6526], ["Ti", 0.8832, 0.8034, 0.8845], ["O", 0.6868, 0.9442, 0.7799], ["O", 0.8591, 0.2066, 0.9593], ["O", 0.1526, 0.352, 0.9624], ["O", 0.1276, 0.1949, 0.8555], ["Ti", 0.4327, 0.4826, 0.7178], ["O", 0.581, 0.3784, 0.9057], ["O", 0.4582, 0.9667, 0.9632], ["O", 0.2188, 0.3682, 0.7991], ["Ti", 0.7949, 0.8456, 0.7696], ["Ti", 0.015, 0.0674, 0.7311], ["Ti", 0.4944, 0.2053, 0.7393], ["Ti", 0.4997, 0.3429, 0.6727], ["Ti", 0.8337, 0.4161, 0.822], ["O", 0.753, 0.5125, 0.804], ["Ti", 0.4908, 0.3363, 0.9413], ["O", 0.0468, 0.8789, 0.8434], ["O", 0.8212, 0.9668, 0.7341], ["O", 0.0251, 0.2041, 0.6987], ["Ti", 0.331, 0.8599, 0.938], ["O", 0.749, 0.764, 0.9102], ["O", 0.6487, 0.8271, 0.9599], ["Ga", 0.1671, 0.8647, 0.8891], ["O", 0.6291, 0.3404, 0.9612], ["O", 0.246, 0.6616, 0.8129], ["O", 0.3446, 0.1745, 0.9595], ["O", 0.2954, 0.9084, 0.8601], ["Ga", 0.0193, 0.264, 0.784], ["O", 0.6684, 0.6567, 0.7636], ["O", 0.0764, 0.9754, 0.8989], ["O", 0.0174, 0.4115, 0.8066], ["Ti", 0.2989, 0.273, 0.7819], ["O", 0.6203, 0.9932, 0.7019], ["O", 0.2034, 0.6995, 0.7574], ["Ti", 0.7034, 0.3258, 0.8945]]}, "structure_after_r2scan": {"lattice_angstrom": [[9.567, 5.524, 0.0], [-9.567, 5.524, 0.0], [0.0, 0.0, 45.831]], "sites_fractional": [["Ga", 0.0022, 0.5014, 0.6125], ["Ga", 0.1651, 0.8324, 0.6108], ["Ga", 0.0028, 0.0006, 0.6118], ["Ga", 0.1631, 0.3333, 0.6118], ["Ga", 0.3352, 0.6718, 0.6118], ["Ga", 0.3327, 0.17, 0.6116], ["Ga", 0.504, 0.5019, 0.6104], ["Ga", 0.665, 0.832, 0.6128], ["Ga", 0.5027, 0.0, 0.6126], ["Ga", 0.6639, 0.331, 0.6124], ["Ga", 0.8347, 0.6703, 0.612], ["Ga", 0.833, 0.1704, 0.6135], ["N", 0.1668, 0.6665, 0.5973], ["N", 0.3353, 0.0021, 0.5996], ["N", 0.1667, 0.1691, 0.5974], ["N", 0.3332, 0.5012, 0.5995], ["N", 0.5021, 0.8358, 0.5975], ["N", 0.5003, 0.3329, 0.5972], ["N", 0.6687, 0.6698, 0.5972], ["N", 0.8339, 0.0024, 0.6002], ["N", 0.667, 0.1669, 0.5982], ["N", 0.8327, 0.4996, 0.5997], ["N", 0.0008, 0.8352, 0.597], ["N", 0.9977, 0.3338, 0.598], ["Ga", 0.1665, 0.6663, 0.5553], ["Ga", 0.3341, 0.0005, 0.5561], ["Ga", 0.1667, 0.167, 0.5553], ["Ga", 0.3331, 0.5002, 0.556], ["Ga", 0.5006, 0.8339, 0.5555], ["Ga", 0.5003, 0.3331, 0.5552], ["Ga", 0.6674, 0.6677, 0.5553], ["Ga", 0.8332, 0.0005, 0.5565], ["Ga", 0.6669, 0.1667, 0.5558], ["Ga", 0.8333, 0.4999, 0.5563], ["Ga", 0.9999, 0.8335, 0.5552], ["Ga", 0.9993, 0.3332, 0.5556], ["N", 0.0, 0.5, 0.5416], ["N", 0.1667, 0.8333, 0.5416], ["N", 0.0, 0.0, 0.5416], ["N", 0.1667, 0.3333, 0.5416], ["N", 0.3333, 0.6667, 0.5416], ["N", 0.3333, 0.1667, 0.5416], ["N", 0.5, 0.5, 0.5416], ["N", 0.6667, 0.8333, 0.5416], ["N", 0.5, 0.0, 0.5416], ["N", 0.6667, 0.3333, 0.5416], ["N", 0.8333, 0.6667, 0.5416], ["N", 0.8333, 0.1667, 0.5416], ["Ga", 0.0, 0.5, 0.4989], ["Ga", 0.1667, 0.8333, 0.4989], ["Ga", 0.0, 0.0, 0.4989], ["Ga", 0.1667, 0.3333, 0.4989], ["Ga", 0.3333, 0.6667, 0.4989], ["Ga", 0.3333, 0.1667, 0.4989], ["Ga", 0.5, 0.5, 0.4989], ["Ga", 0.6667, 0.8333, 0.4989], ["Ga", 0.5, 0.0, 0.4989], ["Ga", 0.6667, 0.3333, 0.4989], ["Ga", 0.8333, 0.6667, 0.4989], ["Ga", 0.8333, 0.1667, 0.4989], ["N", 0.1667, 0.6667, 0.4849], ["N", 0.3333, 1.0, 0.4849], ["N", 0.1667, 0.1667, 0.4849], ["N", 0.3333, 0.5, 0.4849], ["N", 0.5, 0.8333, 0.4849], ["N", 0.5, 0.3333, 0.4849], ["N", 0.6667, 0.6667, 0.4849], ["N", 0.8333, 1.0, 0.4849], ["N", 0.6667, 0.1667, 0.4849], ["N", 0.8333, 0.5, 0.4849], ["N", 0.0, 0.8333, 0.4849], ["N", 1.0, 0.3333, 0.4849], ["Ga", 0.1667, 0.6667, 0.4422], ["Ga", 0.3333, 1.0, 0.4422], ["Ga", 0.1667, 0.1667, 0.4422], ["Ga", 0.3333, 0.5, 0.4422], ["Ga", 0.5, 0.8333, 0.4422], ["Ga", 0.5, 0.3333, 0.4422], ["Ga", 0.6667, 0.6667, 0.4422], ["Ga", 0.8333, 1.0, 0.4422], ["Ga", 0.6667, 0.1667, 0.4422], ["Ga", 0.8333, 0.5, 0.4422], ["Ga", 0.0, 0.8333, 0.4422], ["Ga", 1.0, 0.3333, 0.4422], ["N", 0.0, 0.5, 0.4282], ["N", 0.1667, 0.8333, 0.4282], ["N", 0.0, 0.0, 0.4282], ["N", 0.1667, 0.3333, 0.4282], ["N", 0.3333, 0.6667, 0.4282], ["N", 0.3333, 0.1667, 0.4282], ["N", 0.5, 0.5, 0.4282], ["N", 0.6667, 0.8333, 0.4282], ["N", 0.5, 0.0, 0.4282], ["N", 0.6667, 0.3333, 0.4282], ["N", 0.8333, 0.6667, 0.4282], ["N", 0.8333, 0.1667, 0.4282], ["Ga", 0.0, 0.5, 0.3855], ["Ga", 0.1667, 0.8333, 0.3855], ["Ga", 0.0, 0.0, 0.3855], ["Ga", 0.1667, 0.3333, 0.3855], ["Ga", 0.3333, 0.6667, 0.3855], ["Ga", 0.3333, 0.1667, 0.3855], ["Ga", 0.5, 0.5, 0.3855], ["Ga", 0.6667, 0.8333, 0.3855], ["Ga", 0.5, 0.0, 0.3855], ["Ga", 0.6667, 0.3333, 0.3855], ["Ga", 0.8333, 0.6667, 0.3855], ["Ga", 0.8333, 0.1667, 0.3855], ["N", 0.1667, 0.6667, 0.3716], ["N", 0.3333, 1.0, 0.3716], ["N", 0.1667, 0.1667, 0.3716], ["N", 0.3333, 0.5, 0.3716], ["N", 0.5, 0.8333, 0.3716], ["N", 0.5, 0.3333, 0.3716], ["N", 0.6667, 0.6667, 0.3716], ["N", 0.8333, 1.0, 0.3716], ["N", 0.6667, 0.1667, 0.3716], ["N", 0.8333, 0.5, 0.3716], ["N", 0.0, 0.8333, 0.3716], ["N", 1.0, 0.3333, 0.3716], ["H", 0.3333, 1.0, 0.3493], ["H", 0.1667, 0.1667, 0.3493], ["H", 0.3333, 0.5, 0.3493], ["H", 0.5, 0.8333, 0.3493], ["H", 0.6667, 0.6667, 0.3493], ["H", 0.6667, 0.1667, 0.3493], ["H", 0.8333, 0.5, 0.3493], ["H", 0.0, 0.8333, 0.3493], ["H", 1.0, 0.3333, 0.3493], ["Ga", 0.0008, 0.4982, 0.9996], ["Ga", 0.1664, 0.8315, 0.0007], ["Ga", 0.0054, 0.0029, 0.9982], ["Ga", 0.1632, 0.332, 0.0022], ["Ga", 0.3338, 0.6666, 0.0018], ["Ga", 0.3328, 0.1655, 0.0002], ["Ga", 0.4979, 0.4969, 0.0012], ["Ga", 0.6657, 0.8325, 0.9997], ["Ga", 0.4976, 0.9975, 0.0005], ["Ga", 0.6644, 0.3323, 0.0004], ["Ga", 0.8378, 0.6654, 0.9985], ["Ga", 0.8347, 0.1677, 0.9995], ["N", 0.1655, 0.6648, 0.0145], ["N", 0.3308, 0.9989, 0.0143], ["N", 0.168, 0.1676, 0.0144], ["N", 0.3335, 0.4992, 0.0151], ["N", 0.5011, 0.8331, 0.0147], ["N", 0.498, 0.3315, 0.015], ["N", 0.6691, 0.6648, 0.0124], ["N", 0.8358, 1.0, 0.0124], ["N", 0.6659, 0.1651, 0.0131], ["N", 0.8337, 0.4979, 0.0135], ["N", 0.0004, 0.8343, 0.0133], ["N", 0.9976, 0.3334, 0.0151], ["Ga", 0.1661, 0.6661, 0.0568], ["Ga", 0.3328, 1.0, 0.0567], ["Ga", 0.167, 0.1665, 0.0567], ["Ga", 0.3334, 0.4998, 0.0572], ["Ga", 0.5003, 0.8335, 0.0569], ["Ga", 0.4994, 0.3328, 0.057], ["Ga", 0.6675, 0.6665, 0.056], ["Ga", 0.8343, 0.0004, 0.0558], ["Ga", 0.6667, 0.1666, 0.0562], ["Ga", 0.8336, 0.4999, 0.0562], ["Ga", 0.9999, 0.8337, 0.0561], ["Ga", 0.9994, 0.3338, 0.057], ["N", 0.0, 0.5, 0.0706], ["N", 0.1667, 0.8333, 0.0706], ["N", 0.0, 0.0, 0.0706], ["N", 0.1667, 0.3333, 0.0706], ["N", 0.3333, 0.6667, 0.0706], ["N", 0.3333, 0.1667, 0.0706], ["N", 0.5, 0.5, 0.0706], ["N", 0.6667, 0.8333, 0.0706], ["N", 0.5, 0.0, 0.0706], ["N", 0.6667, 0.3333, 0.0706], ["N", 0.8333, 0.6667, 0.0706], ["N", 0.8333, 0.1667, 0.0706], ["Ga", 0.0, 0.5, 0.1133], ["Ga", 0.1667, 0.8333, 0.1133], ["Ga", 0.0, 0.0, 0.1133], ["Ga", 0.1667, 0.3333, 0.1133], ["Ga", 0.3333, 0.6667, 0.1133], ["Ga", 0.3333, 0.1667, 0.1133], ["Ga", 0.5, 0.5, 0.1133], ["Ga", 0.6667, 0.8333, 0.1133], ["Ga", 0.5, 0.0, 0.1133], ["Ga", 0.6667, 0.3333, 0.1133], ["Ga", 0.8333, 0.6667, 0.1133], ["Ga", 0.8333, 0.1667, 0.1133], ["N", 0.1667, 0.6667, 0.1273], ["N", 0.3333, 1.0, 0.1273], ["N", 0.1667, 0.1667, 0.1273], ["N", 0.3333, 0.5, 0.1273], ["N", 0.5, 0.8333, 0.1273], ["N", 0.5, 0.3333, 0.1273], ["N", 0.6667, 0.6667, 0.1273], ["N", 0.8333, 1.0, 0.1273], ["N", 0.6667, 0.1667, 0.1273], ["N", 0.8333, 0.5, 0.1273], ["N", 0.0, 0.8333, 0.1273], ["N", 1.0, 0.3333, 0.1273], ["Ga", 0.1667, 0.6667, 0.17], ["Ga", 0.3333, 1.0, 0.17], ["Ga", 0.1667, 0.1667, 0.17], ["Ga", 0.3333, 0.5, 0.17], ["Ga", 0.5, 0.8333, 0.17], ["Ga", 0.5, 0.3333, 0.17], ["Ga", 0.6667, 0.6667, 0.17], ["Ga", 0.8333, 1.0, 0.17], ["Ga", 0.6667, 0.1667, 0.17], ["Ga", 0.8333, 0.5, 0.17], ["Ga", 0.0, 0.8333, 0.17], ["Ga", 1.0, 0.3333, 0.17], ["N", 0.0, 0.5, 0.184], ["N", 0.1667, 0.8333, 0.184], ["N", 0.0, 0.0, 0.184], ["N", 0.1667, 0.3333, 0.184], ["N", 0.3333, 0.6667, 0.184], ["N", 0.3333, 0.1667, 0.184], ["N", 0.5, 0.5, 0.184], ["N", 0.6667, 0.8333, 0.184], ["N", 0.5, 0.0, 0.184], ["N", 0.6667, 0.3333, 0.184], ["N", 0.8333, 0.6667, 0.184], ["N", 0.8333, 0.1667, 0.184], ["Ga", 0.0, 0.5, 0.2267], ["Ga", 0.1667, 0.8333, 0.2267], ["Ga", 0.0, 0.0, 0.2267], ["Ga", 0.1667, 0.3333, 0.2267], ["Ga", 0.3333, 0.6667, 0.2267], ["Ga", 0.3333, 0.1667, 0.2267], ["Ga", 0.5, 0.5, 0.2267], ["Ga", 0.6667, 0.8333, 0.2267], ["Ga", 0.5, 0.0, 0.2267], ["Ga", 0.6667, 0.3333, 0.2267], ["Ga", 0.8333, 0.6667, 0.2267], ["Ga", 0.8333, 0.1667, 0.2267], ["N", 0.1667, 0.6667, 0.2406], ["N", 0.3333, 1.0, 0.2406], ["N", 0.1667, 0.1667, 0.2406], ["N", 0.3333, 0.5, 0.2406], ["N", 0.5, 0.8333, 0.2406], ["N", 0.5, 0.3333, 0.2406], ["N", 0.6667, 0.6667, 0.2406], ["N", 0.8333, 1.0, 0.2406], ["N", 0.6667, 0.1667, 0.2406], ["N", 0.8333, 0.5, 0.2406], ["N", 0.0, 0.8333, 0.2406], ["N", 1.0, 0.3333, 0.2406], ["H", 0.3333, 1.0, 0.2629], ["H", 0.1667, 0.1667, 0.2629], ["H", 0.3333, 0.5, 0.2629], ["H", 0.5, 0.8333, 0.2629], ["H", 0.6667, 0.6667, 0.2629], ["H", 0.6667, 0.1667, 0.2629], ["H", 0.8333, 0.5, 0.2629], ["H", 0.0, 0.8333, 0.2629], ["H", 1.0, 0.3333, 0.2629], ["Ti", 0.3081, 0.4929, 0.9443], ["Ga", 0.1768, 0.319, 0.8872], ["O", 0.8234, 0.2011, 0.6541], ["O", 0.5423, 0.5007, 0.6493], ["O", 0.9951, 0.2181, 0.9048], ["O", 0.6715, 0.3804, 0.7524], ["O", 0.5639, 0.1141, 0.8884], ["O", 0.6177, 0.14, 0.7486], ["O", 0.1664, 0.8032, 0.9602], ["O", 0.6987, 0.96, 0.901], ["Ti", 0.8179, 0.3351, 0.7435], ["Ti", 0.0167, 0.6623, 0.9387], ["O", 0.0424, 0.7622, 0.7889], ["O", 0.9937, 0.728, 0.9013], ["O", 0.0311, 0.5037, 0.6526], ["O", 0.8282, 0.305, 0.7031], ["O", 0.988, 0.5932, 0.8294], ["O", 0.3319, 0.6479, 0.9619], ["O", 0.6255, 0.2922, 0.6525], ["Ti", 0.9997, 0.3425, 0.6803], ["O", 0.339, 0.535, 0.741], ["Ga", 0.2534, 0.6251, 0.7281], ["O", 0.8458, 0.3553, 0.9129], ["O", 0.7967, 0.6647, 0.8564], ["O", 0.3067, 0.923, 0.7989], ["O", 0.039, 0.0088, 0.6515], ["Ti", 0.1561, 0.6782, 0.6743], ["O", 0.0511, 0.719, 0.6983], ["O", 0.7476, 0.2321, 0.8034], ["Ti", 0.1783, 0.0888, 0.9305], ["Ti", 0.6078, 0.791, 0.9233], ["O", 0.6355, 0.8038, 0.6525], ["O", 0.1394, 0.8064, 0.6502], ["O", 0.6022, 0.4924, 0.6997], ["O", 0.8767, 0.9443, 0.8618], ["O", 0.8843, 0.6645, 0.9595], ["Ga", 0.867, 0.0776, 0.8835], ["O", 0.1803, 0.4657, 0.9146], ["O", 0.1158, 0.027, 0.7022], ["O", 0.545, 0.9687, 0.8296], ["Ti", 0.9146, 0.7157, 0.8255], ["O", 0.4472, 0.3705, 0.7493], ["O", 0.8388, 0.699, 0.6512], ["O", 0.2034, 0.7061, 0.9112], ["O", 0.5178, 0.6737, 0.697], ["Ti", 0.0263, 0.0405, 0.8339], ["O", 0.2832, 0.9909, 0.9159], ["O", 0.2396, 0.4809, 0.8633], ["Ti", 0.6201, 0.4825, 0.7775], ["O", 0.7585, 0.0997, 0.8554], ["O", 0.1182, 0.4993, 0.7015], ["O", 0.3391, 0.709, 0.6511], ["Ti", 0.9905, 0.8298, 0.6792], ["O", 0.517, 0.2035, 0.7009], ["O", 0.7562, 0.3684, 0.8552], ["O", 0.1221, 0.3031, 0.6516], ["O", 0.4631, 0.4693, 0.9604], ["Ti", 0.3526, 0.8423, 0.8289], ["Ti", 0.7311, 0.0712, 0.8141], ["Ga", 0.6767, 0.6726, 0.6746], ["O", 0.4435, 0.6125, 0.9127], ["O", 0.3239, 0.109, 0.7578], ["Ga", 0.7068, 0.035, 0.7419], ["O", 0.2749, 0.2756, 0.9153], ["O", 0.0062, 0.9321, 0.758], ["O", 0.1806, 0.0886, 0.8041], ["Ti", 0.4942, 0.8129, 0.678], ["O", 0.9438, 0.4884, 0.7619], ["O", 0.1281, 0.2131, 0.7564], ["Ti", 0.1584, 0.1734, 0.6731], ["O", 0.4592, 0.8444, 0.9105], ["O", 0.0083, 0.5026, 0.9581], ["O", 0.4697, 0.3672, 0.8019], ["O", 0.9309, 0.1152, 0.8105], ["O", 0.0542, 0.0282, 0.9594], ["O", 0.4265, 0.7604, 0.8604], ["Ti", 0.0891, 0.6233, 0.7861], ["Ti", 0.9733, 0.3325, 0.9358], ["O", 0.3288, 0.7678, 0.7008], ["Ti", 0.6587, 0.1516, 0.6763], ["Ga", 0.2029, 0.4814, 0.8251], ["Ti", 0.566, 0.9651, 0.8739], ["O", 0.3331, 0.3356, 0.6946], ["O", 0.3289, 0.2058, 0.6514], ["Ti", 0.3182, 0.6522, 0.8921], ["O", 0.8832, 0.2188, 0.7551], ["O", 0.8652, 0.8448, 0.807], ["Ti", 0.1823, 0.9551, 0.7801], ["O", 0.8385, 0.7908, 0.6981], ["O", 0.5349, 0.0009, 0.6531], ["Ti", 0.8763, 0.7953, 0.8849], ["O", 0.6943, 0.9461, 0.78], ["O", 0.8597, 0.2029, 0.9601], ["O", 0.1507, 0.3489, 0.9625], ["O", 0.1214, 0.188, 0.8558], ["Ti", 0.4378, 0.4857, 0.7179], ["O", 0.5748, 0.363, 0.9053], ["O", 0.4603, 0.9737, 0.9618], ["O", 0.2247, 0.3634, 0.7997], ["Ti", 0.8063, 0.8508, 0.7704], ["Ti", 0.0221, 0.0697, 0.7305], ["Ti", 0.5037, 0.2114, 0.7398], ["Ti", 0.5029, 0.3445, 0.6728], ["Ti", 0.8383, 0.4144, 0.8208], ["O", 0.7602, 0.5177, 0.8042], ["Ti", 0.4916, 0.3324, 0.9412], ["O", 0.0501, 0.8731, 0.8471], ["O", 0.8277, 0.9672, 0.735], ["O", 0.0299, 0.2046, 0.6992], ["Ti", 0.3367, 0.8775, 0.9345], ["O", 0.7398, 0.749, 0.9104], ["O", 0.6474, 0.825, 0.9601], ["Ga", 0.1595, 0.8879, 0.8838], ["O", 0.6307, 0.342, 0.9615], ["O", 0.2512, 0.6583, 0.8127], ["O", 0.343, 0.1718, 0.9593], ["O", 0.2959, 0.8966, 0.8599], ["Ga", 0.0273, 0.2641, 0.7837], ["O", 0.6776, 0.6627, 0.7654], ["O", 0.0638, 0.9825, 0.9001], ["O", 0.0236, 0.4102, 0.8067], ["Ti", 0.3069, 0.2692, 0.7821], ["O", 0.6279, 0.9988, 0.7022], ["O", 0.2073, 0.7014, 0.7573], ["Ti", 0.6882, 0.3026, 0.8915]]}, "definitions": "The barrier for holes is the channel's valence edge less the insulator's, and that for electrons is the insulator's conduction edge less the channel's. By our own rule, the glass's valence edge passes over one filled level for every 20 anions, which in oxides usually puts it 0.2 to 0.7 eV under the highest, and with nitrogen can put it further. Its conduction edge passes over up to as many empty levels that are spread over fewer than ten atoms.", "run_times": ["r²SCAN and HSE06 on the channel's crystal (4 atoms): 11 s on 16 vCPUs (Intel Xeon).", "melt, quench and vibrations of the glass with PET-MAD, 6 runs (116 atoms): 2,723 to 2,980 s each on 4 vCPUs (AMD EPYC).", "r²SCAN relaxation of the glass in the DFT code, 6 runs (116 atoms): 163 to 1,344 s each on 16 vCPUs (AMD EPYC).", "levels of the glass in the DFT code, once with HSE06 and twice with dielectric-dependent PBE0, 6 runs (116 atoms): 419 to 991 s each on 16 vCPUs (AMD EPYC, Intel Xeon).", "melt and quench of the insulator on the channel with PET-MAD, 10 runs (293 atoms): 1,425 to 4,630 s each on 16 vCPUs (AMD EPYC).", "r²SCAN relaxation of the stack in the DFT code, 10 runs (383 atoms): 348 to 1,400 s each on 16 vCPUs (AMD EPYC, Intel Xeon)."]}